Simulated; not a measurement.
{"material": "In(101) on MgWO₄(−111) (wolframite structure)", "family": "metal films on oxides and halides", "design": {"metal": "In(101)", "substrate": "MgWO4(-111)"}, "interface": "In(101) on MgWO₄(−111) (wolframite structure)", "metal_structure": "body-centred tetragonal", "model": "A clean film on a clean face, at 0 K. It is strained to a common cell with at least six of its atoms to a layer, and never to a smaller one or a multiple of that, even where the two lattices match, so it usually meets the face at many different sites. The work of adhesion is the work to part them, or twice the metal's surface energy if that is less. The contact angle follows from it by the Young–Dupré equation.", "method": "r²SCAN+rVV10 with PAW at 450 eV, in the DFT code. The learned potential PET-MAD searched for the face's reconstruction and the film's placing, and DFT relaxed the lowest that it found, with the ceramic's lower half held and the film's outer layers rigid. There is no dipole correction. Each material's crystal and surface energy, and an insulator's band edges, were calculated once beforehand, and aren't among this design's timed runs.", "check_against_measurements": {"summary": "The work of adhesion was compared with published wetting, mostly read at second hand (Harding 1970, Ogino 1973, Li 1992, Gladkikh 2015, and others). Nearly all is of liquid drops, whose works were divided by 0.78, the median ratio of the liquids' measured tensions to the calculated surface energies. On 46 pairs, changes were 0.73 J/m² off, against 0.84 for predicting none, but changes of substrate alone were no better than predicting none, and Fe, Co and Ni on silica came out about 1 J/m² too low. So the least change is supported only for a change of metal. A single contact angle, fitted to all pairs, does better, at 0.60. Pairs that reacted in the laboratory were left out, though some are allowed here, such as Ti on MgO. The angle was not scored, and the height and the barrier are unchecked. Three pairs that were found later, on Y₂O₃ and BaTiO₃, were missed by 0.4 to 0.6 J/m², and leave those figures nearly as they are. Only 16 of the listed crystals were compared, so the rest are unchecked, as are films of Sb, Bi and compounds.", "properties": {"work of adhesion": {"bar": "missed, with an error in a change of 0.73 J/m² where at most 0.45 was allowed, and 73% of signs right where 80% were needed", "least_change_taken_as_resolved": "0.8 J/m²"}}, "failed": {"a work of adhesion's change between two substrates": "an error in a change of 0.68 J/m², against a bar of 0.45 and 0.60 for predicting no change"}}, "warnings": ["A barrier below about 1 eV may be no barrier at all, since r²SCAN's Fermi level stops near its own conduction edge, which lies up to 0.8 eV below HSE06's.", "There is no Hubbard U, and no spin unless the metal is a magnet, so electrons that pass to the oxide's cations are poorly described."], "work_of_adhesion_J_per_m2": 0.43, "work_to_part_J_per_m2": 0.43, "work_to_part_before_sides_relax_J_per_m2": 0.64, "work_to_part_by_PET_MAD_J_per_m2": 0.14, "given_back_as_sides_relax_J_per_m2": {"film": 0.05, "ceramic": 0.16}, "contact_angle_degrees": 100, "metal_surface_energy_J_per_m2": 0.52, "ceramic_surface_energy_mean_of_both_faces_J_per_m2": 1.1, "first_layer_above_highest_ceramic_atom_angstrom": 2.05, "first_layer_to_nearest_ceramic_atom": {"In–O": {"least_angstrom": 2.27, "mean_angstrom": 2.98, "film_atoms": 14, "film_atoms_near_the_least": 4, "near_means_within_angstrom": 0.35}, "In–Mg": {"least_angstrom": 3.44, "mean_angstrom": 4.05, "film_atoms": 14, "film_atoms_near_the_least": 2, "near_means_within_angstrom": 0.35}, "In–W": {"least_angstrom": 3.08, "mean_angstrom": 4.0, "film_atoms": 14, "film_atoms_near_the_least": 1, "near_means_within_angstrom": 0.35}}, "in_the_top_angstrom_of_a_cell_of_the_bare_face": "5 O and 1 Mg", "area_angstrom2": 133.7, "film_principal_strains": [0.0104, -0.0051], "angle_as_laid_between_film_shortest_in_plane_bond_and_face_shortest_repeat_degrees": 61.8, "k_mesh": [4, 2, 1], "electron_barrier_with_HSE06_edges_eV": 0.58, "ceramic_HSE06_gap_on_its_mesh_eV": 4.88, "barrier_range_over_the_middle_atoms_eV": 1.05, "barrier_definition": "The bulk's HSE06 conduction edge, lined up on the electrostatic potential at the slab's middle atoms, less the slab's r²SCAN+rVV10 Fermi level. The range is the span of those atoms' line-ups. That span is between single sites of a thin, relaxed slab, and isn't the mean's error. In 173 test designs the innermost atoms alone moved the mean by at most about 0.25 eV.", "bulk_HSE06_and_r2SCAN_edges_seconds_on_16_CPUs": 31, "crystals": ["MgWO₄ is indexed in P2/c, with a = 4.668 Å, b = 5.663 Å, c = 4.911 Å, β = 90.5°, as DFT relaxed it. It started from the Crystallography Open Database's entry 9013903, which PET-MAD relaxed first."], "structure_relaxed_by_PET_MAD": {"cell_angstrom": [[6.748, 0.0, 0.0], [2.858, 19.812, 0.0], [0.0, 0.0, 30.13]], "elements": ["O", "O", "O", "O", "O", "O", "O", "O", "O", "Mg", "Mg", "Mg", "W", "W", "W", "O", "O", "O", "O", "O", "O", "W", "W", "W", "Mg", "Mg", "Mg", "O", "O", "O", "O", "O", "O", "O", "O", "O", "O", "O", "O", "O", "O", "O", "O", "O", "O", "Mg", "Mg", "Mg", "W", "W", "W", "O", "O", "O", "O", "O", "O", "W", "W", "W", "Mg", "Mg", "Mg", "O", "O", "O", "O", "O", "O", "O", "O", "O", "O", "O", "O", "O", "O", "O", "O", "O", "O", "Mg", "Mg", "Mg", "W", "W", "W", "O", "O", "O", "O", "O", "O", "W", "W", "W", "Mg", "Mg", "Mg", "O", "O", "O", "O", "O", "O", "O", "O", "O", "In", "In", "In", "In", "In", "In", "In", "In", "In", "In", "In", "In", "In", "In", "In", "In", "In", "In", "In", "In", "In", "In", "In", "In", "In", "In", "In", "In", "In", "In", "In", "In", "In", "In", "In", "In", "In", "In", "In", "In", "In", "In", "In", "In", "In", "In", "In", "In", "In", "In", "In", "In", "In", "In", "In", "In"], "positions_angstrom": [[2.415, 5.964, 5.558], [5.617, 12.568, 5.558], [8.819, 19.172, 5.558], [4.972, 5.843, 5.5], [8.174, 12.447, 5.5], [4.628, 19.051, 5.5], [4.18, 1.388, 5.835], [7.382, 7.992, 5.835], [3.836, 14.596, 5.835], [2.248, 1.281, 6.33], [5.45, 7.885, 6.33], [8.652, 14.489, 6.33], [3.934, 4.795, 6.505], [7.136, 11.399, 6.505], [3.59, 18.003, 6.505], [7.006, 1.796, 6.384], [3.46, 8.4, 6.384], [6.662, 15.004, 6.384], [2.578, 3.505, 6.311], [5.78, 10.109, 6.311], [8.982, 16.713, 6.311], [5.547, 0.702, 6.677], [2.001, 7.306, 6.677], [5.203, 13.91, 6.677], [0.606, 3.83, 6.902], [3.808, 10.434, 6.902], [7.01, 17.038, 6.902], [5.28, 3.82, 7.237], [1.734, 10.424, 7.237], [4.936, 17.028, 7.237], [7.482, 5.784, 7.54], [3.936, 12.388, 7.54], [7.138, 18.992, 7.54], [3.489, 5.909, 7.842], [6.691, 12.513, 7.842], [3.145, 19.117, 7.842], [2.526, 1.098, 8.379], [5.728, 7.702, 8.379], [2.182, 14.306, 8.379], [5.215, 1.204, 8.526], [1.669, 7.808, 8.526], [4.872, 14.412, 8.526], [0.784, 3.157, 8.833], [3.986, 9.761, 8.833], [7.188, 16.365, 8.833], [5.518, 3.1, 9.286], [1.972, 9.704, 9.286], [5.174, 16.308, 9.286], [7.119, 6.345, 9.321], [3.573, 12.949, 9.321], [6.775, 19.553, 9.321], [3.503, 3.527, 9.45], [6.705, 10.131, 9.45], [3.16, 16.735, 9.45], [5.759, 5.211, 9.581], [2.213, 11.815, 9.581], [5.415, 18.419, 9.581], [2.146, 2.37, 9.709], [5.347, 8.994, 9.723], [8.554, 15.584, 9.699], [3.741, 5.665, 9.818], [6.966, 12.273, 9.787], [3.407, 18.864, 9.8], [1.705, 5.59, 10.278], [4.936, 12.204, 10.23], [8.126, 18.785, 10.24], [0.824, 0.91, 10.553], [3.948, 7.562, 10.573], [7.249, 14.155, 10.556], [3.505, 1.028, 10.675], [6.657, 7.623, 10.673], [3.178, 14.258, 10.666], [5.72, 2.785, 11.211], [2.111, 9.457, 11.356], [5.437, 16.052, 11.251], [1.748, 2.923, 11.524], [4.956, 9.588, 11.513], [8.183, 16.171, 11.525], [3.946, 4.904, 11.892], [7.242, 11.61, 11.75], [3.636, 18.122, 11.878], [1.892, 4.834, 12.134], [5.21, 11.535, 12.092], [8.305, 18.115, 12.116], [0.509, 1.396, 12.382], [3.567, 8.086, 12.363], [6.99, 14.663, 12.38], [6.647, 5.133, 12.727], [3.269, 11.988, 12.654], [6.333, 18.438, 12.717], [5.789, 0.309, 12.68], [2.128, 6.977, 12.717], [5.528, 13.588, 12.692], [5.262, 3.852, 12.559], [1.876, 10.806, 12.608], [4.988, 17.165, 12.577], [3.792, 0.822, 12.678], [6.823, 7.097, 12.569], [3.544, 14.118, 12.658], [1.867, 0.704, 13.245], [4.969, 7.388, 13.193], [8.351, 13.966, 13.236], [4.214, 2.768, 13.529], [7.698, 10.492, 14.08], [3.959, 16.063, 13.608], [6.803, 2.736, 13.522], [3.26, 9.47, 13.528], [6.566, 16.014, 13.566], [8.922, 18.712, 16.555], [11.255, 21.536, 16.598], [9.624, 12.972, 16.639], [10.436, 15.93, 16.155], [12.217, 18.6, 16.55], [7.837, 21.621, 16.572], [9.813, 24.359, 16.615], [8.712, 7.452, 16.607], [10.625, 10.053, 16.285], [12.948, 13.252, 16.698], [7.142, 16.068, 15.974], [13.142, 24.453, 16.654], [12.182, 7.355, 16.493], [7.208, 10.325, 16.416], [9.612, 20.733, 19.288], [11.591, 23.563, 19.336], [9.338, 15.085, 19.225], [11.015, 17.873, 19.28], [13.008, 20.687, 19.282], [8.208, 23.588, 19.328], [7.233, 6.602, 19.308], [9.103, 9.442, 19.26], [11.141, 12.218, 19.281], [12.704, 15.124, 19.26], [7.65, 17.837, 19.233], [10.614, 6.621, 19.29], [12.468, 9.4, 19.264], [7.757, 12.256, 19.308], [8.146, 19.891, 21.931], [10.001, 22.721, 21.931], [7.812, 14.23, 21.931], [9.666, 17.061, 21.931], [11.52, 19.891, 21.931], [13.374, 22.721, 21.931], [5.623, 5.74, 21.931], [7.477, 8.57, 21.931], [9.331, 11.4, 21.931], [11.186, 14.23, 21.931], [13.04, 17.061, 21.931], [8.997, 5.74, 21.931], [10.851, 8.57, 21.931], [12.705, 11.4, 21.931], [9.947, 19.039, 24.63], [11.801, 21.869, 24.63], [9.612, 13.378, 24.63], [11.466, 16.209, 24.63], [13.321, 19.039, 24.63], [8.427, 21.869, 24.63], [10.282, 24.7, 24.63], [9.278, 7.718, 24.63], [11.132, 10.548, 24.63], [12.986, 13.378, 24.63], [8.092, 16.209, 24.63], [13.655, 24.7, 24.63], [5.904, 7.718, 24.63], [7.758, 10.548, 24.63]]}, "structure_relaxed_by_DFT": {"cell_angstrom": [[6.748, 0.0, 0.0], [2.858, 19.812, 0.0], [0.0, 0.0, 30.13]], "elements": ["O", "O", "O", "O", "O", "O", "O", "O", "O", "Mg", "Mg", "Mg", "W", "W", "W", "O", "O", "O", "O", "O", "O", "W", "W", "W", "Mg", "Mg", "Mg", "O", "O", "O", "O", "O", "O", "O", "O", "O", "O", "O", "O", "O", "O", "O", "O", "O", "O", "Mg", "Mg", "Mg", "W", "W", "W", "O", "O", "O", "O", "O", "O", "W", "W", "W", "Mg", "Mg", "Mg", "O", "O", "O", "O", "O", "O", "O", "O", "O", "O", "O", "O", "O", "O", "O", "O", "O", "O", "Mg", "Mg", "Mg", "W", "W", "W", "O", "O", "O", "O", "O", "O", "W", "W", "W", "Mg", "Mg", "Mg", "O", "O", "O", "O", "O", "O", "O", "O", "O", "In", "In", "In", "In", "In", "In", "In", "In", "In", "In", "In", "In", "In", "In", "In", "In", "In", "In", "In", "In", "In", "In", "In", "In", "In", "In", "In", "In", "In", "In", "In", "In", "In", "In", "In", "In", "In", "In", "In", "In", "In", "In", "In", "In", "In", "In", "In", "In", "In", "In", "In", "In", "In", "In", "In", "In"], "positions_angstrom": [[2.415, 5.964, 5.558], [5.617, 12.568, 5.558], [8.819, 19.172, 5.558], [4.972, 5.843, 5.5], [8.174, 12.447, 5.5], [4.628, 19.051, 5.5], [4.18, 1.388, 5.835], [7.382, 7.992, 5.835], [3.836, 14.596, 5.835], [2.248, 1.281, 6.33], [5.45, 7.885, 6.33], [8.652, 14.489, 6.33], [3.934, 4.795, 6.505], [7.136, 11.399, 6.505], [3.59, 18.003, 6.505], [7.006, 1.796, 6.384], [3.46, 8.4, 6.384], [6.662, 15.004, 6.384], [2.578, 3.505, 6.311], [5.78, 10.109, 6.311], [8.982, 16.713, 6.311], [5.547, 0.702, 6.677], [2.001, 7.306, 6.677], [5.203, 13.91, 6.677], [0.606, 3.83, 6.902], [3.808, 10.434, 6.902], [7.01, 17.038, 6.902], [5.28, 3.82, 7.237], [1.734, 10.424, 7.237], [4.936, 17.028, 7.237], [7.482, 5.784, 7.54], [3.936, 12.388, 7.54], [7.138, 18.992, 7.54], [3.489, 5.909, 7.842], [6.691, 12.513, 7.842], [3.145, 19.117, 7.842], [2.526, 1.098, 8.379], [5.728, 7.702, 8.379], [2.182, 14.306, 8.379], [5.215, 1.204, 8.526], [1.669, 7.808, 8.526], [4.872, 14.412, 8.526], [0.784, 3.157, 8.833], [3.986, 9.761, 8.833], [7.188, 16.365, 8.833], [5.518, 3.1, 9.286], [1.972, 9.704, 9.286], [5.174, 16.308, 9.286], [7.119, 6.345, 9.321], [3.573, 12.949, 9.321], [6.775, 19.553, 9.321], [3.503, 3.527, 9.45], [6.705, 10.131, 9.45], [3.16, 16.735, 9.45], [5.759, 5.211, 9.581], [2.213, 11.815, 9.581], [5.415, 18.419, 9.581], [2.137, 2.372, 9.723], [5.344, 8.994, 9.727], [8.542, 15.594, 9.721], [3.744, 5.638, 9.862], [6.96, 12.288, 9.802], [3.412, 18.848, 9.851], [1.703, 5.596, 10.264], [4.927, 12.188, 10.217], [8.126, 18.79, 10.217], [0.827, 0.927, 10.51], [3.975, 7.559, 10.535], [7.232, 14.155, 10.499], [3.519, 1.044, 10.642], [6.678, 7.631, 10.663], [3.182, 14.246, 10.637], [5.801, 2.836, 11.227], [2.139, 9.445, 11.289], [5.504, 16.032, 11.3], [1.757, 2.942, 11.499], [4.954, 9.59, 11.495], [8.192, 16.167, 11.489], [3.926, 4.937, 11.884], [7.198, 11.588, 11.706], [3.576, 18.171, 11.876], [1.885, 4.836, 12.177], [5.167, 11.544, 12.124], [8.29, 18.098, 12.139], [0.45, 1.442, 12.34], [3.584, 8.098, 12.333], [6.848, 14.684, 12.318], [6.668, 5.17, 12.672], [3.204, 11.969, 12.644], [6.339, 18.49, 12.534], [5.77, 0.338, 12.637], [2.15, 7.007, 12.687], [5.453, 13.545, 12.66], [5.234, 3.886, 12.597], [1.83, 10.77, 12.537], [4.938, 17.249, 12.62], [3.754, 0.785, 12.65], [6.843, 7.119, 12.598], [3.443, 14.108, 12.636], [1.82, 0.752, 13.194], [4.972, 7.408, 13.182], [8.238, 13.978, 13.144], [4.15, 2.679, 13.385], [7.608, 10.283, 13.928], [3.82, 15.927, 13.414], [6.784, 2.761, 13.538], [3.265, 9.482, 13.497], [6.532, 16.022, 13.547], [8.62, 18.616, 15.951], [11.507, 21.342, 16.215], [9.082, 12.939, 16.168], [10.206, 15.778, 15.646], [11.746, 18.432, 15.462], [7.98, 21.571, 16.217], [10.012, 24.168, 15.859], [8.73, 7.389, 16.138], [10.563, 10.108, 15.93], [12.401, 13.138, 16.132], [6.91, 15.979, 15.864], [13.388, 24.423, 15.813], [12.232, 7.371, 16.105], [7.096, 10.316, 16.193], [9.727, 20.713, 18.786], [11.747, 23.476, 18.69], [9.476, 15.038, 18.759], [11.185, 17.902, 18.495], [13.156, 20.554, 18.814], [8.313, 23.584, 18.728], [7.244, 6.44, 18.75], [9.03, 9.41, 18.76], [10.986, 12.117, 18.756], [12.708, 15.12, 18.768], [7.843, 17.749, 18.758], [10.551, 6.498, 18.686], [12.377, 9.256, 18.811], [7.57, 12.309, 18.817], [8.107, 19.893, 21.376], [9.961, 22.723, 21.376], [7.772, 14.232, 21.376], [9.626, 17.063, 21.376], [11.481, 19.893, 21.376], [13.335, 22.723, 21.376], [5.583, 5.742, 21.376], [7.438, 8.572, 21.376], [9.292, 11.402, 21.376], [11.146, 14.232, 21.376], [13.0, 17.063, 21.376], [8.957, 5.742, 21.376], [10.812, 8.572, 21.376], [12.666, 11.402, 21.376], [9.907, 19.041, 24.076], [11.762, 21.872, 24.076], [9.573, 13.381, 24.076], [11.427, 16.211, 24.076], [13.281, 19.041, 24.076], [8.388, 21.872, 24.076], [10.242, 24.702, 24.076], [9.238, 7.72, 24.076], [11.092, 10.55, 24.076], [12.947, 13.381, 24.076], [8.053, 16.211, 24.076], [13.616, 24.702, 24.076], [5.864, 7.72, 24.076], [7.718, 10.55, 24.076]]}, "run_times": ["search of a film's placings with PET-MAD (164 atoms): 408 s on 16 vCPUs (AMD EPYC).", "r²SCAN+rVV10 relaxation of a slab, 5 runs (56 to 164 atoms): 66 to 2,210 s each on 16 vCPUs (AMD EPYC, Intel Xeon).", "r²SCAN+rVV10 levels of a slab (164 atoms): 243 s on 16 vCPUs (Intel Xeon)."]}